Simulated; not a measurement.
{"material": "amorphous Hf₆₂Y₃₈ oxide", "family": "amorphous high-κ oxides", "design": {"base": "Hf", "second": "Y", "second_percent": 38, "third": null, "third_percent": 0, "fourth": null, "fourth_percent": 0, "nitrogen": 0}, "nominal_atomic_percent": {"Hf": 22.06, "O": 64.41, "Y": 13.52}, "method": "One cell of this glass, which learned potentials quenched from the melt and DFT then relaxed. One cell's values scatter about the glass's. Springs kept the hot anions from pairing. So fast a quench leaves more disorder than a real glass has, and the composition may really crystallise or unmix. VASP then calculated the cells in r²SCAN+rVV10 at one k-point, without spin. A cell counts as relaxed if no force is over 0.15 eV/Å. A learned potential proposes how the ions follow a strain or a field, and directions in which it slides are pinned. That can leave one cell's modulus a fifth too high. The moduli are Voigt's averages, an upper bound. Neighbours are counted within 1.32 times the cation's usual distance to its three nearest anions, and their means are over the cations. The mean bond length averages each kind of bond's median. The formation energy is from the elements' crystals and molecules, whose runs had their own cutoff and k-meshes, with no correction. The electrons' responses are plain r²SCAN's. The spectrum is of independent electrons on a finer mesh, with the empty bands raised by HSE06's shift. Tauc's line is fitted where α is 30,000 to 200,000 per cm, and no gap is given where it ends well below the cells' lowest transitions. The index is at 633 nm, from ε∞ in a finite field, with that spectrum's dispersion.", "check_against_measurements": {"summary": "Against measurements on dense films and bulk glasses of oxides and oxynitrides, this method's mean error, and its root-mean-square error in a change, were: density 1% low and 5% (45 cases); Young's modulus 18% low and 21% (29 cases); index 1% high and 3% (34 cases); dielectric constant κ 3% low and 37% (76 cases); Tauc gap 13% low and 23% (31 cases, and 1 with no value). Over amorphous materials of all sorts, they were 1% high and 2% for 50 bond lengths, and 1% high and 13% for 53 coordination numbers. No formation energy or thermal conductivity was compared.", "properties": {"density": {"bar": "met", "least_change_taken_as_resolved": "12%"}, "Young's modulus": {"bar": "missed, with an error in a change of 21% (23% among films), against a bar of 11% and 64% for predicting no change", "least_change_taken_as_resolved": "26%"}, "refractive index": {"bar": "missed, with an error in a change of 4.1% among films, against a bar of 3.5% and 19% for predicting no change", "least_change_taken_as_resolved": "7%"}, "dielectric constant κ": {"bar": "missed, with an error in a change of 37% (45% among films), against a bar of 15% and 90% for predicting no change", "least_change_taken_as_resolved": "57%"}, "Tauc gap": {"bar": "missed, with an error in a change of 23%, against a bar of 9% and 39% for predicting no change", "least_change_taken_as_resolved": "26%"}, "mean bond length": {"bar": "missed, with an error in a change of 2.7% among films, against a bar of 2% and 22% for predicting no change", "least_change_taken_as_resolved": "4%"}, "mean coordination number": {"bar": "missed, with an error in a change of 13% (15% among films), against a bar of 10% and 69% for predicting no change", "least_change_taken_as_resolved": "17%"}}}, "atoms_in_the_cell": {"Hf": 23, "O": 67, "Y": 14}, "density_g_per_cm3": 8.015, "youngs_modulus_gpa": 137.637, "mean_coordination": 6.486, "mean_bond_length_angstrom": 2.17, "formation_energy_ev_per_atom": -3.805, "static_dielectric_constant": 20.758, "refractive_index": 2.066, "tauc_gap_ev": 5.46, "bulk_modulus_gpa": 129.434, "shear_modulus_gpa": 52.026, "electronic_dielectric_constant": 4.145, "hse06_gap_between_levels_at_gamma_ev": 5.392, "failures": [], "structure_from_the_learned_potential": {"cubic_cell_side_angstrom": 11.022, "positions_angstrom": {"Hf": [[5.812, 9.904, 8.413], [5.828, 0.944, 0.311], [8.353, 1.096, 8.9], [9.427, 6.387, 10.316], [10.168, 5.648, 6.821], [1.683, 2.568, 6.819], [1.705, 7.672, 8.015], [6.861, 6.48, 1.781], [3.943, 5.516, 2.658], [8.828, 2.57, 5.849], [9.643, 6.34, 3.076], [7.944, 9.249, 0.453], [9.174, 3.298, 1.753], [10.947, 10.929, 5.794], [1.955, 10.465, 3.09], [9.766, 9.238, 8.282], [8.192, 8.282, 5.554], [1.735, 10.794, 9.152], [3.229, 10.077, 6.168], [2.807, 2.22, 0.854], [1.225, 7.426, 4.702], [1.448, 8.069, 0.914], [6.333, 0.21, 5.606]], "O": [[0.957, 9.651, 7.536], [2.729, 3.901, 2.106], [9.325, 5.241, 8.681], [1.124, 6.304, 6.396], [4.848, 4.343, 4.072], [9.238, 4.494, 5.423], [9.878, 4.521, 0.201], [1.145, 1.585, 8.56], [7.63, 8.989, 7.447], [9.671, 0.137, 7.666], [5.449, 8.045, 9.048], [0.432, 4.084, 7.44], [7.816, 6.968, 3.863], [9.862, 9.185, 6.039], [2.832, 8.073, 6.34], [2.746, 6.29, 4.127], [2.191, 8.623, 9.967], [6.658, 0.654, 7.6], [0.057, 2.421, 1.525], [1.369, 9.423, 4.753], [9.538, 1.727, 10.364], [4.946, 10.47, 10.304], [0.055, 0.311, 3.8], [1.967, 0.603, 11.011], [3.78, 10.357, 4.167], [8.145, 6.523, 6.585], [3.228, 9.128, 1.781], [2.995, 6.244, 8.407], [8.06, 4.911, 2.419], [5.309, 7.024, 3.056], [9.126, 10.353, 1.524], [8.386, 0.626, 5.337], [7.43, 5.941, 10.685], [0.294, 6.741, 10.965], [2.275, 3.347, 5.052], [5.391, 5.157, 1.211], [10.697, 7.366, 8.209], [6.583, 10.57, 1.571], [10.226, 6.954, 4.91], [6.638, 2.039, 9.69], [4.347, 2.733, 10.623], [7.499, 10.47, 9.888], [7.479, 2.268, 1.231], [10.841, 2.018, 5.838], [5.642, 4.582, 8.943], [10.863, 10.111, 9.843], [1.884, 0.619, 6.034], [1.683, 3.668, 10.547], [0.563, 7.149, 2.661], [5.478, 5.879, 6.447], [8.768, 8.243, 9.843], [2.856, 6.508, 0.987], [6.853, 3.127, 5.983], [6.215, 8.214, 0.932], [10.651, 4.604, 2.88], [2.278, 1.389, 2.83], [7.041, 9.575, 4.393], [3.54, 10.462, 8.176], [3.389, 3.513, 7.578], [8.886, 2.717, 7.859], [9.156, 2.429, 3.568], [6.116, 1.092, 3.843], [4.496, 1.421, 1.705], [8.836, 7.365, 1.395], [5.243, 9.679, 6.432], [4.591, 1.316, 6.018], [0.732, 9.722, 1.692]], "Y": [[5.268, 9.287, 2.946], [3.437, 4.513, 9.532], [0.553, 2.567, 3.725], [10.787, 0.387, 0.623], [8.069, 0.525, 3.077], [6.653, 6.426, 8.243], [10.655, 3.329, 9.348], [4.279, 8.416, 10.818], [6.844, 5.115, 4.983], [4.19, 2.162, 3.965], [5.517, 2.638, 7.66], [6.521, 3.944, 10.814], [0.977, 4.947, 1.156], [3.397, 5.418, 6.132]]}}, "structure_relaxed_by_dft": {"cubic_cell_side_angstrom": 10.999, "positions_angstrom": {"Hf": [[5.769, 9.887, 8.408], [5.793, 0.95, 0.319], [8.323, 1.11, 8.87], [9.415, 6.376, 10.293], [10.137, 5.639, 6.8], [1.683, 2.565, 6.82], [1.691, 7.661, 7.999], [6.842, 6.471, 1.773], [3.937, 5.508, 2.658], [8.815, 2.571, 5.796], [9.622, 6.313, 3.064], [7.921, 9.227, 0.433], [9.167, 3.275, 1.734], [10.918, 10.914, 5.798], [1.939, 10.455, 3.09], [9.707, 9.213, 8.254], [8.196, 8.254, 5.52], [1.742, 10.756, 9.149], [3.212, 10.059, 6.154], [2.783, 2.211, 0.88], [1.218, 7.416, 4.692], [1.441, 8.069, 0.917], [6.335, 0.197, 5.603]], "O": [[0.998, 9.643, 7.503], [2.717, 3.901, 2.113], [9.274, 5.24, 8.65], [1.108, 6.3, 6.383], [4.853, 4.334, 4.05], [9.23, 4.497, 5.372], [9.863, 4.517, 0.193], [1.136, 1.575, 8.552], [7.62, 8.966, 7.402], [9.664, 0.142, 7.657], [5.443, 8.016, 9.028], [0.422, 4.087, 7.418], [7.788, 6.94, 3.832], [9.859, 9.16, 6.041], [2.831, 8.033, 6.325], [2.733, 6.278, 4.116], [2.181, 8.634, 9.94], [6.641, 0.646, 7.593], [0.081, 2.424, 1.512], [1.376, 9.406, 4.75], [9.486, 1.754, 10.362], [4.939, 10.418, 10.304], [0.049, 0.317, 3.803], [1.969, 0.591, 10.997], [3.763, 10.358, 4.16], [8.12, 6.498, 6.547], [3.201, 9.095, 1.789], [2.978, 6.241, 8.431], [8.053, 4.892, 2.38], [5.285, 7.026, 3.042], [9.113, 10.335, 1.495], [8.392, 0.608, 5.333], [7.411, 5.937, 10.669], [0.305, 6.738, 10.92], [2.282, 3.368, 5.064], [5.371, 5.156, 1.198], [10.659, 7.354, 8.193], [6.589, 10.55, 1.561], [10.186, 6.962, 4.89], [6.607, 2.031, 9.667], [4.367, 2.733, 10.677], [7.499, 10.436, 9.834], [7.448, 2.255, 1.242], [10.822, 2.025, 5.843], [5.641, 4.572, 8.942], [10.833, 10.074, 9.817], [1.889, 0.638, 6.012], [1.693, 3.639, 10.526], [0.559, 7.133, 2.647], [5.466, 5.833, 6.462], [8.704, 8.201, 9.794], [2.864, 6.495, 0.956], [6.839, 3.098, 5.935], [6.201, 8.208, 0.924], [10.636, 4.587, 2.862], [2.255, 1.405, 2.841], [7.045, 9.544, 4.371], [3.553, 10.447, 8.163], [3.379, 3.515, 7.597], [8.857, 2.717, 7.821], [9.146, 2.423, 3.561], [6.108, 1.063, 3.835], [4.453, 1.344, 1.728], [8.821, 7.353, 1.376], [5.227, 9.653, 6.41], [4.586, 1.307, 6.02], [0.716, 9.717, 1.69]], "Y": [[5.254, 9.302, 2.927], [3.461, 4.517, 9.56], [0.557, 2.591, 3.73], [10.761, 0.391, 0.603], [8.066, 0.505, 3.07], [6.675, 6.411, 8.244], [10.636, 3.321, 9.324], [4.263, 8.328, 10.798], [6.821, 5.103, 4.973], [4.185, 2.141, 3.97], [5.513, 2.653, 7.635], [6.532, 3.929, 10.813], [0.984, 4.947, 1.138], [3.377, 5.415, 6.139]]}}, "run_times": ["melt and quench on the learned potential PET-MAD-S 1.6 (with VASP's single points, to correct its pressure), 6 runs (101 to 104 atoms): 4,313 to 11,421 s each on 4 vCPUs (AMD EPYC, Intel Xeon).", "r²SCAN+rVV10 relaxation in VASP, 6 runs (101 to 104 atoms): 445 to 922 s each on 16 vCPUs (AMD EPYC).", "r²SCAN response to a field in VASP, 4 runs (101 to 104 atoms): 2,056 to 3,438 s each on 16 vCPUs (AMD EPYC).", "r²SCAN+rVV10 force constants in VASP, 4 runs (101 to 104 atoms): 754 to 1,051 s each on 16 vCPUs (AMD EPYC).", "r²SCAN+rVV10 elastic constants in VASP, 6 runs (101 to 104 atoms): 792 to 2,114 s each on 16 vCPUs (AMD EPYC, Intel Xeon).", "HSE06 levels in VASP, 4 runs (101 to 104 atoms): 264 to 387 s each on 16 vCPUs (AMD EPYC).", "r²SCAN optical spectrum in VASP, 4 runs (101 to 104 atoms): 692 to 1,279 s each on 16 vCPUs (AMD EPYC)."]}